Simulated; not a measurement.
{"material": "amorphous Si₈₂Ca₁₈ oxynitride with 73% N", "family": "silicate glasses and oxynitrides", "design": {"base": "Si", "second": "Ca", "second_percent": 18, "third": null, "third_percent": 0, "fourth": null, "fourth_percent": 0, "nitrogen": 73}, "nominal_atomic_percent": {"Ca": 7.71, "N": 41.71, "O": 15.43, "Si": 35.14}, "method": "One cell of this glass, which learned potentials quenched from the melt and DFT then relaxed. One cell's values scatter about the glass's. Springs kept the hot anions from pairing. So fast a quench leaves more disorder than a real glass has, and the composition may really crystallise or unmix. VASP then calculated the cells in r²SCAN+rVV10 at one k-point, without spin. A cell counts as relaxed if no force is over 0.15 eV/Å. A learned potential proposes how the ions follow a strain or a field, and directions in which it slides are pinned. That can leave one cell's modulus a fifth too high. The moduli are Voigt's averages, an upper bound. Neighbours are counted within 1.32 times the cation's usual distance to its three nearest anions, and their means are over the cations. The mean bond length averages each kind of bond's median. The formation energy is from the elements' crystals and molecules, whose runs had their own cutoff and k-meshes, with no correction. The electrons' responses are plain r²SCAN's. The spectrum is of independent electrons on a finer mesh, with the empty bands raised by HSE06's shift. Tauc's line is fitted where α is 30,000 to 200,000 per cm, and no gap is given where it ends well below the cells' lowest transitions. The index is at 633 nm, from ε∞ in a finite field, with that spectrum's dispersion.", "check_against_measurements": {"summary": "Against measurements on dense films and bulk glasses of oxides and oxynitrides, this method's mean error, and its root-mean-square error in a change, were: density 1% low and 5% (45 cases); Young's modulus 18% low and 21% (29 cases); index 1% high and 3% (34 cases); dielectric constant κ 3% low and 37% (76 cases); Tauc gap 13% low and 23% (31 cases, and 1 with no value). Over amorphous materials of all sorts, they were 1% high and 2% for 50 bond lengths, and 1% high and 13% for 53 coordination numbers. No formation energy or thermal conductivity was compared.", "properties": {"density": {"bar": "met", "least_change_taken_as_resolved": "12%"}, "Young's modulus": {"bar": "missed, with an error in a change of 21% (23% among films), against a bar of 11% and 64% for predicting no change", "least_change_taken_as_resolved": "26%"}, "refractive index": {"bar": "missed, with an error in a change of 4.1% among films, against a bar of 3.5% and 19% for predicting no change", "least_change_taken_as_resolved": "7%"}, "dielectric constant κ": {"bar": "missed, with an error in a change of 37% (45% among films), against a bar of 15% and 90% for predicting no change", "least_change_taken_as_resolved": "45%"}, "Tauc gap": {"bar": "missed, with an error in a change of 23%, against a bar of 9% and 39% for predicting no change", "least_change_taken_as_resolved": "26%"}, "mean bond length": {"bar": "missed, with an error in a change of 2.7% among films, against a bar of 2% and 22% for predicting no change", "least_change_taken_as_resolved": "4%"}, "mean coordination number": {"bar": "missed, with an error in a change of 13% (15% among films), against a bar of 10% and 69% for predicting no change", "least_change_taken_as_resolved": "17%"}}}, "atoms_in_the_cell": {"Ca": 7, "N": 42, "O": 16, "Si": 36}, "density_g_per_cm3": 2.864, "youngs_modulus_gpa": 171.12, "mean_coordination": 4.419, "mean_bond_length_angstrom": 1.909, "formation_energy_ev_per_atom": -1.653, "static_dielectric_constant": 8.184, "refractive_index": 1.89, "tauc_gap_ev": 4.927, "bulk_modulus_gpa": 120.468, "shear_modulus_gpa": 67.73, "electronic_dielectric_constant": 3.481, "hse06_gap_between_levels_at_gamma_ev": 3.811, "failures": [], "structure_from_the_learned_potential": {"cubic_cell_side_angstrom": 10.751, "positions_angstrom": {"Ca": [[6.205, 0.063, 0.581], [5.309, 5.98, 4.901], [2.381, 2.798, 7.421], [2.415, 6.002, 3.211], [0.114, 1.711, 0.025], [7.805, 9.218, 3.801], [8.613, 5.461, 1.982]], "N": [[1.952, 0.193, 2.849], [7.231, 0.666, 2.731], [2.465, 5.695, 0.379], [4.101, 3.53, 8.684], [0.01, 10.327, 9.588], [4.357, 1.968, 2.708], [1.034, 8.817, 1.286], [2.517, 0.786, 8.568], [8.007, 0.231, 8.432], [0.636, 0.611, 4.898], [0.831, 7.666, 3.65], [5.502, 5.464, 7.174], [10.652, 3.166, 4.965], [5.335, 10.713, 4.459], [7.722, 4.379, 5.836], [2.668, 9.941, 10.719], [6.435, 2.192, 9.643], [9.161, 7.784, 1.944], [3.439, 1.704, 5.317], [9.344, 2.996, 9.581], [1.897, 2.933, 1.042], [4.643, 6.403, 1.943], [3.95, 9.211, 2.391], [0.233, 1.582, 7.386], [9.417, 8.531, 8.042], [8.403, 3.244, 3.353], [8.582, 1.552, 5.708], [4.573, 3.799, 0.719], [2.814, 5.954, 8.233], [5.246, 5.814, 9.907], [10.021, 5.786, 4.994], [0.093, 4.538, 2.2], [0.348, 5.034, 9.953], [7.989, 5.238, 8.722], [7.55, 9.606, 6.068], [4.124, 1.455, 0.053], [6.113, 1.094, 6.998], [1.088, 7.777, 9.337], [5.187, 10.41, 9.275], [10.182, 1.687, 2.545], [7.802, 6.8, 6.405], [5.926, 2.425, 4.671]], "O": [[9.625, 8.384, 5.384], [8.272, 9.391, 10.548], [1.059, 9.638, 7.251], [3.775, 4.376, 4.129], [10.042, 9.887, 3.007], [6.525, 8.605, 1.591], [3.033, 9.726, 5.019], [7.376, 4.281, 0.313], [3.25, 6.799, 5.45], [8.257, 1.815, 0.765], [7.613, 6.775, 0.132], [0.864, 7.227, 6.609], [1.635, 4.858, 6.028], [10.273, 4.558, 7.43], [5.386, 8.125, 3.955], [7.506, 6.231, 3.769]], "Si": [[5.101, 1.131, 5.705], [0.378, 8.322, 7.869], [7.161, 5.398, 7.217], [9.082, 9.851, 9.146], [8.459, 8.347, 6.604], [0.019, 4.565, 5.901], [0.998, 0.299, 8.119], [2.315, 0.41, 4.611], [0.02, 7.321, 5.016], [4.251, 5.463, 0.592], [8.437, 1.782, 2.382], [3.626, 0.22, 9.702], [6.296, 0.728, 8.658], [10.374, 1.662, 5.855], [7.869, 2.858, 10.296], [3.516, 2.528, 1.236], [10.266, 3.323, 3.254], [5.791, 1.192, 3.35], [6.944, 5.551, 10.057], [2.354, 6.244, 6.614], [5.126, 7.919, 2.251], [4.332, 9.414, 4.084], [10.634, 8.395, 2.452], [1.154, 9.168, 10.373], [8.302, 5.832, 5.089], [4.189, 2.88, 4.156], [4.459, 5.164, 8.442], [1.162, 4.439, 0.791], [2.48, 9.757, 1.678], [7.712, 0.374, 6.69], [8.005, 8.157, 0.846], [7.694, 2.919, 4.973], [9.694, 4.477, 8.959], [4.838, 2.852, 10.012], [0.278, 0.393, 3.246], [1.7, 6.146, 9.624]]}}, "structure_relaxed_by_dft": {"cubic_cell_side_angstrom": 10.739, "positions_angstrom": {"Ca": [[6.181, 0.046, 0.59], [5.3, 5.948, 4.863], [2.356, 2.832, 7.476], [2.418, 6.013, 3.18], [0.088, 1.715, 0.041], [7.79, 9.202, 3.791], [8.594, 5.441, 1.958]], "N": [[1.95, 0.171, 2.865], [7.212, 0.669, 2.72], [2.47, 5.684, 0.373], [4.122, 3.521, 8.688], [0.005, 10.311, 9.583], [4.337, 1.951, 2.713], [1.043, 8.791, 1.286], [2.505, 0.798, 8.573], [8.001, 0.22, 8.421], [0.622, 0.606, 4.905], [0.851, 7.662, 3.648], [5.478, 5.467, 7.154], [10.648, 3.166, 4.957], [5.344, 10.691, 4.479], [7.69, 4.397, 5.81], [2.675, 9.922, 10.714], [6.437, 2.165, 9.655], [9.168, 7.75, 1.931], [3.424, 1.692, 5.335], [9.343, 3.005, 9.558], [1.885, 2.927, 1.005], [4.643, 6.386, 1.959], [3.97, 9.212, 2.397], [0.221, 1.596, 7.388], [9.408, 8.518, 8.029], [8.383, 3.249, 3.342], [8.561, 1.576, 5.699], [4.559, 3.794, 0.732], [2.813, 5.935, 8.219], [5.235, 5.814, 9.895], [10.013, 5.787, 4.981], [0.084, 4.535, 2.185], [0.348, 5.043, 9.937], [7.977, 5.239, 8.698], [7.553, 9.615, 6.049], [4.119, 1.447, 0.066], [6.108, 1.091, 7.001], [1.102, 7.774, 9.315], [5.177, 10.394, 9.262], [10.168, 1.682, 2.558], [7.781, 6.807, 6.381], [5.904, 2.426, 4.673]], "O": [[9.611, 8.372, 5.362], [8.248, 9.368, 10.528], [1.041, 9.645, 7.235], [3.739, 4.36, 4.102], [10.024, 9.87, 2.994], [6.537, 8.591, 1.605], [3.036, 9.702, 5.033], [7.363, 4.262, 0.298], [3.259, 6.791, 5.421], [8.295, 1.804, 0.755], [7.595, 6.752, 0.143], [0.875, 7.224, 6.594], [1.643, 4.864, 6.009], [10.274, 4.567, 7.417], [5.389, 8.101, 3.967], [7.504, 6.244, 3.735]], "Si": [[5.085, 1.126, 5.72], [0.381, 8.313, 7.852], [7.138, 5.407, 7.192], [9.072, 9.833, 9.134], [8.447, 8.348, 6.589], [0.025, 4.566, 5.885], [0.989, 0.311, 8.118], [2.301, 0.399, 4.633], [0.028, 7.318, 5.007], [4.255, 5.46, 0.593], [8.424, 1.78, 2.378], [3.619, 0.218, 9.695], [6.296, 0.72, 8.653], [10.353, 1.669, 5.852], [7.872, 2.842, 10.275], [3.502, 2.519, 1.246], [10.253, 3.325, 3.256], [5.777, 1.188, 3.356], [6.931, 5.54, 10.03], [2.368, 6.242, 6.6], [5.129, 7.906, 2.26], [4.341, 9.401, 4.1], [10.629, 8.379, 2.452], [1.159, 9.156, 10.365], [8.294, 5.844, 5.064], [4.162, 2.861, 4.159], [4.458, 5.155, 8.431], [1.155, 4.443, 0.78], [2.485, 9.738, 1.684], [7.713, 0.389, 6.678], [8.002, 8.135, 0.846], [7.673, 2.931, 4.96], [9.684, 4.491, 8.943], [4.848, 2.842, 10.021], [0.277, 0.387, 3.252], [1.703, 6.142, 9.608]]}}, "run_times": ["melt and quench on the learned potential PET-MAD-S 1.6 (with VASP's single points, to correct its pressure), 6 runs (98 to 101 atoms): 3,127 to 6,539 s each on 4 vCPUs (AMD EPYC, Intel Xeon).", "r²SCAN+rVV10 relaxation in VASP, 6 runs (98 to 101 atoms): 208 to 430 s each on 16 vCPUs (AMD EPYC, Intel Xeon).", "r²SCAN response to a field in VASP, 4 runs (100 to 101 atoms): 634 to 954 s each on 16 vCPUs (AMD EPYC, Intel Xeon).", "r²SCAN+rVV10 force constants in VASP, 4 runs (100 to 101 atoms): 380 to 786 s each on 16 vCPUs (AMD EPYC, Intel Xeon).", "r²SCAN+rVV10 elastic constants in VASP, 6 runs (98 to 101 atoms): 723 to 934 s each on 16 vCPUs (AMD EPYC).", "HSE06 levels in VASP, 4 runs (100 to 101 atoms): 120 to 195 s each on 16 vCPUs (AMD EPYC, Intel Xeon).", "r²SCAN optical spectrum in VASP, 4 runs (100 to 101 atoms): 455 to 483 s each on 16 vCPUs (AMD EPYC, Intel Xeon)."]}